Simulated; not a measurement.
{"formula": "CsBi4Te6", "space_group": "C2/m", "property": "relaxed structure and ground state", "method": {"name": "revPBE+D3", "program": "dft", "in_general": "The crystal is relaxed with density functional theory in a plane-wave PAW code, using revPBE+D3, with spin. That is revPBE, a GGA functional, with the D3(BJ) correction for dispersion forces. DFT starts from a learned potential's guess (PET-MAD or PET-OMat) where that lies near the starting structure, and from the starting structure too where the guess goes far. A few collinear magnetic orders are tried wherever a moment survives, and the relaxation keeps the starting symmetry unless such an order lowers it. All this is at 0 K, for perfectly ordered crystals, without zero-point energy, spin–orbit coupling or a Hubbard U.", "caveats": ["Spin–orbit coupling, which is left out, may narrow or close this gap. In our tests on 266 insulators with bismuth, pooled over methods from PBE and r²SCAN to hybrids and G₀W₀, it took 0.45 eV off the gap in the median, and up to 1.7."]}, "values": {"volume_Å3_per_atom": 35.75, "density_g_per_cm3": 7.32, "formation_energy_eV_per_atom": -0.349, "band_gap_eV": 0.38, "least_direct_gap_eV": 0.45, "magnetic_order": "none"}, "structure": {"cell": {"a": 51.315, "b": 4.349, "c": 14.384, "beta": 101.47}, "sites": [["Cs", "4i", 0.0542, 0, 0.0098], ["Cs", "4i", 0.3132, 0, 0.9847], ["Bi", "4i", 0.0152, 0, 0.2927], ["Bi", "4i", 0.0398, 0, 0.6341], ["Bi", "4i", 0.1364, 0, 0.2517], ["Bi", "4i", 0.1629, 0, 0.5916], ["Bi", "4i", 0.2641, 0, 0.2439], ["Bi", "4i", 0.2876, 0, 0.5886], ["Bi", "4i", 0.3853, 0, 0.2255], ["Bi", "4i", 0.4108, 0, 0.5631], ["Te", "4i", 0.0797, 0, 0.2839], ["Te", "4i", 0.1041, 0, 0.5999], ["Te", "4i", 0.1239, 0, 0.9202], ["Te", "4i", 0.2017, 0, 0.2559], ["Te", "4i", 0.225, 0, 0.5761], ["Te", "4i", 0.2393, 0, 0.9005], ["Te", "4i", 0.3242, 0, 0.2567], ["Te", "4i", 0.347, 0, 0.5728], ["Te", "4i", 0.3779, 0, 0.8918], ["Te", "4i", 0.4428, 0, 0.2192], ["Te", "4i", 0.4678, 0, 0.5371], ["Te", "4i", 0.4923, 0, 0.8562]], "relaxed_in": "revPBE+D3", "starting_structure": "a measured one from the Crystallography Open Database", "before_relaxation": {"space_group": "C2/m", "cell": {"a": 51.68, "b": 4.385, "c": 14.458, "beta": 101.48}, "sites": [["Cs", "4i", 0.0544, 0, 0.0091], ["Cs", "4i", 0.313, 0, 0.984], ["Bi", "4i", 0.015, 0, 0.2875], ["Bi", "4i", 0.0395, 0, 0.636], ["Bi", "4i", 0.1362, 0, 0.2502], ["Bi", "4i", 0.1627, 0, 0.5917], ["Bi", "4i", 0.2647, 0, 0.2411], ["Bi", "4i", 0.2876, 0, 0.5888], ["Bi", "4i", 0.3856, 0, 0.2222], ["Bi", "4i", 0.4115, 0, 0.5632], ["Te", "4i", 0.0799, 0, 0.2845], ["Te", "4i", 0.1043, 0, 0.6001], ["Te", "4i", 0.1235, 0, 0.921], ["Te", "4i", 0.202, 0, 0.2563], ["Te", "4i", 0.2249, 0, 0.5766], ["Te", "4i", 0.2396, 0, 0.9015], ["Te", "4i", 0.3245, 0, 0.2572], ["Te", "4i", 0.3467, 0, 0.5726], ["Te", "4i", 0.3772, 0, 0.891], ["Te", "4i", 0.4426, 0, 0.2194], ["Te", "4i", 0.4678, 0, 0.5388], ["Te", "4i", 0.4924, 0, 0.8594]]}}, "measured": ["Measured at an unlisted temperature: a = 51.680 Å, b = 4.385 Å, c = 14.458 Å and β = 101.48° (Lin et al., Dalton Transactions, 2016; COD 7039715). The relaxed volume is 2.0% smaller. In the measured cell, the relaxed fractional coordinates put every atom within 0.08 Å of its measured place."], "notes_on_the_results": {"notes": ["Relaxed CsBi₄Te₆: space group C2/m, 44 atoms in the primitive cell, 35.75 Å³ per atom, 7.32 g/cm³", "Neighbours: Cs1 has 10 Te at 3.90 to 4.11 Å. Cs2 has 9 Te at 3.74 to 4.06 Å. Bi1 and Bi2 have 5 Te at 3.02 to 3.43 Å and 1 Bi at 3.20 Å. Bi3, Bi5 and Bi6 have 6 Te at 2.99 to 3.34 Å [BiTe₆ octahedron, uneven bonds, angles 81 to 97°]. Bi4, Bi7 and Bi8 have 6 Te at 2.97 to 3.31 Å [BiTe₆ octahedron, uneven bonds, angles 83 to 94°]. Te1 and Te7 have 4 Bi at 3.04 to 3.34 Å and 1 Cs at 3.84 to 3.90 Å. Te2, Te5 and Te8 have 6 Bi at 3.04 to 3.43 Å. Te3 and Te9 have 2 Bi at 2.99 Å (93° apart), 2 Te at 3.49 Å and 3 Cs at 3.82 to 4.11 Å. Te4 has 4 Bi (2 at 3.09, 1 at 3.24 and 1 at 3.34 Å) and 2 Cs at 4.03 Å. Te6 has 2 Bi at 2.99 Å (93° apart) and 3 Cs (1 at 3.74 and 2 at 4.06 Å). Te10 has 3 Bi (1 at 2.97 and 2 at 3.04 Å) and 2 Cs at 3.97 Å. Te11 has 5 Bi (1 at 3.02, 2 at 3.25 and 2 at 3.26 Å). Te12 has 2 Bi at 3.02 Å (92° apart) and 4 Cs (2 at 4.00 and 2 at 4.11 Å).", "DFT ends in this structure both from the starting structure and from a learned potential's guess.", "Formation energy: −0.349 eV per atom, from bcc Cs (space group Im-3m), rhombohedral Bi (space group R-3m) and trigonal Te (space group P3_121).", "Magnetism: no moments survive from a start with parallel spins.", "Band gap (revPBE+D3): 0.38 eV, indirect, from Γ to a point near k = (0.29, 0, −0.2). At their nearest, the two edges' k-points lie 0.09 Å⁻¹ apart. The least direct gap is 0.45 eV, at a point near k = (0.51, 0, −0.06). Spin–orbit coupling, which is left out, may narrow or close this gap. In our tests on 266 insulators with bismuth, pooled over methods from PBE and r²SCAN to hybrids and G₀W₀, it took 0.45 eV off the gap in the median, and up to 1.7. Here k is in the reciprocal axes of the conventional cell."]}, "run_times": {"this_calculation": ["The learned potential PET-MAD, first guess at the structure, which DFT may not use (44 atoms): 12 s on 4 vCPUs (AMD EPYC).", "revPBE+D3 single point, 2 runs (44 atoms, spin-polarised): 45 s (10 k-points) and 68 s (20 k-points) on 16 vCPUs (AMD EPYC).", "revPBE+D3 relaxation, 3 runs (44 atoms): from 32 s (20 k-points, 5 steps) to 4.5 min (40 k-points, 8 steps) on 16 vCPUs, summing to 6.0 min.", "revPBE+D3 single point with band energies, 6 runs (44 atoms, 40 k-points): from 30 s (bands at 5 k-points) to 1.8 min (bands at 35 k-points) on 16 vCPUs, summing to 6.2 min.", "s-dftd3, D3 dispersion energies at several volumes (44 atoms): 1 s on 4 vCPUs (Intel Xeon).", "Together these used 3.8 vCPU-hours."]}}